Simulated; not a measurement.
{"formula": "Rb2TiCl6", "space_group": "Fm-3m", "property": "lattice thermal conductivity", "of": {"temperature_K": 600}, "method": {"name": "the phonons' Boltzmann equation with three-phonon, four-phonon and isotope scattering, and wave-like tunnelling between branches, on forces from r²SCAN+rVV10", "program": "The DFT code, phono3py 4.13 and FourPhonon 1.3, with our own scripts for the force constants", "known_error": "In our tests near 300 K, some in PBEsol, crystals that were too anharmonic for this method or had imaginary modes came out at 0.3 to 4 times the measured value."}, "notes": ["Wavevectors q are in the reciprocal axes of the conventional cell.", "The remaining notes are on the crystal's structure and ground state.", "The gap of a halide in r²SCAN+rVV10 is typically 25 to 35% too narrow, by our tests."], "caution": "Some of these results are doubtful; see the notes after them.", "structure": {"cell": {"a": 9.847}, "sites": [["Rb", "8c", 0.25, 0.25, 0.25], ["Ti", "4a", 0, 0, 0], ["Cl", "24e", 0.2384, 0, 0]], "relaxed_in": "r²SCAN+rVV10", "starting_structure": "a measured one from the Crystallography Open Database"}, "values": {"conductivity_W_per_m_K": null}, "ground_state": {"method": "r²SCAN+rVV10", "program": "dft", "energy_above_hull_meV_per_atom": 0, "magnetic_order": "none"}, "notes_on_the_results": {"notes": ["The conductivity isn't settled, since in displacements as large as thermal motion's at 600 K the cubic forces are 30.2% of the harmonic ones, and we trust force constants of the lattice at rest only up to 30%. The fitted force constants give no imaginary phonon.", "Its phonons' widths are on average 18.6% of their frequencies, counting none as over 100%, where we trust this perturbation theory only up to 8%. Without four-phonon scattering, whose calculated rates are unsure once they are so high, the mean width would be 9.2%. The solution itself came to 0.42 W/(m K), as a mean over directions. That and the figures below may be far off, and count as no values. In our tests, crystals that were too anharmonic mostly came out at 0.4 to 0.9 times their measured conductivities, but CuI at 4 times. The force constants were fitted to the forces in 56 randomly displaced supercells, with Born charges found by perturbation theory with r²SCAN.", "The heat capacity is 1.54 MJ/(m³ K). In displacements as large as classical thermal motion's, the cubic forces are 30% of the harmonic ones. The strongest bonds set that figure, which says little of a loosely held atom. Over all the modes, most of which carry little heat, the phonons' widths are on average 18.6% of their frequencies, and would be 9.2% without four-phonon scattering. Four-phonon collisions make 33% of the scattering of those that carry the heat.", "Half of the heat is carried by phonons below 33 cm⁻¹, and nine tenths below 329, in a spectrum that reaches 392 and whose widest gap runs from 124 to 179. Half is carried by free paths of over 2.7 nm, in modes that hold 1.4% of the heat capacity. Half is carried by phonons that are faster than 1.8 km/s, and half by those that live longer than 1.5 ps. These medians follow whichever modes still carry the heat, so more scattering can raise them.", "By frequency, in steps of 50 cm⁻¹ from zero, the shares of the heat are 72, 11, 1, 1, 1, 2, 6 and 6%. By branch, counted from the lowest at each wavevector, the first 6 carry 26, 23, 24, 2, 1 and 2%, and the other 21 together 23%.", "These are the 8 modes with the largest shares of the heat on this mesh of 1,331 wavevectors, each with its number of equivalent wavevectors, its frequency, speed and lifetime, and their joint share: branch 3 at q = (1/11, 1/11, 1/11), ×8, 19 cm⁻¹, 3.4 km/s, 7.5 ps, 7.2%; branch 3 at q = (2/11, 0, 0), ×6, 18 cm⁻¹, 3.0 km/s, 8.6 ps, 4.4%; branch 3 at q = (3/11, 1/11, 1/11), ×24, 33 cm⁻¹, 3.1 km/s, 2.1 ps, 3.4%; branch 1 at q = (3/11, 1/11, 1/11), ×24, 18 cm⁻¹, 2.0 km/s, 5.0 ps, 3.3%; branch 3 at q = (2/11, 2/11, 0), ×12, 29 cm⁻¹, 3.1 km/s, 2.6 ps, 2.4%; branch 2 at q = (1/11, 1/11, 1/11), ×8, 9 cm⁻¹, 1.7 km/s, 10 ps, 2.3%; branch 1 at q = (1/11, 1/11, 1/11), ×8, 9 cm⁻¹, 1.7 km/s, 10 ps, 2.3%; branch 2 at q = (3/11, 1/11, 1/11), ×24, 20 cm⁻¹, 1.9 km/s, 3.8 ps, 2.3%. The modes nearest Γ also stand for the longer waves that the mesh misses, so their shares, and those of the lowest frequencies, depend on the mesh. The four-phonon rates are sampled at random, so the lifetime and share of a mode that is scattered mostly that way can be far off.", "It would be 42% higher without four-phonon scattering, the same with one isotope of each element, and the same by relaxation times, which treat every collision as resisting the flow. Tunnelling between modes gives 46% of it, or 0.19 W/(m K), which is left out of the shares of the heat above. Our own correction for the longest sound waves, which phono3py's mesh samples poorly, gives 6% of the conductivity. In grains of 100 nm, whose walls scatter every phonon, it is 0.41 W/(m K), or 98% as much. That includes 0.19 W/(m K) of tunnelling, which was calculated again with the walls' scattering added to the modes' widths. Of the heat in those grains, tunnelling aside, half is carried below 35 cm⁻¹ and nine tenths below 330, and the lowest three branches carry 71%. Tunnelling isn't calculated again for the mean values without four-phonon scattering and with one isotope of each element, but is held at 0.19 W/(m K).", "By the fitted force constants, the lowest optical mode at Γ is 51 cm⁻¹, with 100% of its kinetic energy on Cl; and the lowest mode of the waves that double the cell, at L, is 35 cm⁻¹, moving the atoms mostly across the wavevector, with 46% of its kinetic energy on Cl, 40% on Rb and 14% on Ti. Under 40 cm⁻¹ the fit can be off by tens of cm⁻¹, and can hide a weak instability. A mode can be low because its atoms are heavy, so these shares needn't show which atom is held most loosely.", "At 600 K its phonons are strongly damped. Heat then also shifts their frequencies, which is left out, and can change the value by a third or more.", "A separate calculation of its harmonic spectrum, by frozen waves, found no imaginary mode at its own wavevectors."]}, "run_times": {"this_property": ["Drawing of randomly displaced supercells: 1 s on 4 vCPUs (AMD EPYC).", "r²SCAN+rVV10 single point, 42 runs: from 10 s (27 atoms, 4 k-points) to 17 s (36 atoms, 4 k-points) on 4 vCPUs (AMD EPYC), summing to 9.6 min.", "r²SCAN+rVV10 single point, 18 runs (45 atoms): from 6 s (4 k-points) to 11 s (2×2×2 k-mesh) on 16 vCPUs (AMD EPYC), summing to 2.4 min.", "r²SCAN DFPT permittivity and Born charges with their ground state (9 atoms, 4×4×4 k-mesh, further k-points of its own for the field's response): 21 s on 4 vCPUs (AMD EPYC).", "phono3py and FourPhonon, phonon Boltzmann transport with three-phonon scattering and randomly sampled four-phonon processes, after a fit of force constants to given forces (9 atoms, 1,331 three-phonon q-points): 60 s on 16 vCPUs (Intel Xeon).", "Together these used 95 vCPU-minutes."]}}